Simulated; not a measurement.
{"formula": "FrH2", "space_group": "C2/m", "property": "spin–orbit splittings at the band edges", "method": {"name": "r²SCAN with spin–orbit coupling", "program": "dft", "known_error": "In our tests on 11 semiconductors with no atom heavier than tellurium, r²SCAN's split-off energies were typically 5% under the measured ones (in Carrier and Wei, arXiv:cond-mat/0403409), while its gaps are usually too narrow, and its spin splittings have had only one test against measurement (Sakano et al., arXiv:1205.3005)."}, "notes": ["The bands, and so the gap, were made self-consistent with spin–orbit coupling, with no atom moved.", "The crystal has an inversion, which with time reversal keeps every level twofold, so no band's spins are split.", "Coordinates of k are in the reciprocal axes of the conventional cell.", "The remaining notes are on the crystal's structure and ground state.", "Nearly all the compounds of Fr from which the hull is built are copies of like elements' compounds, so a missing competing phase is likelier than usual.", "The gap in r²SCAN+rVV10 is typically 20 to 30% too narrow, by our tests."], "values": {"r²SCAN_gap_without_the_coupling_eV": 2.62, "r²SCAN_gap_with_the_coupling_eV": 2.53, "valence_top_at": "near k = (0.01, 0.59, −0.5)", "conduction_bottom_at": "near k = (0.48, 0.34, −0.46)", "valence_spin_splitting_meV": 0, "valence_spin_splitting_coefficient_α_eV_Å": 0, "conduction_spin_splitting_meV": 0, "conduction_spin_splitting_coefficient_α_eV_Å": 0}, "structure": {"cell": {"a": 8.507, "b": 5.765, "c": 6.403, "beta": 93.86}, "sites": [["Fr", "4i", 0.1695, 0, 0.2556], ["H", "4i", 0.1952, 0, 0.7573], ["H", "4i", 0.4632, 0, 0.9635]], "relaxed_in": "r²SCAN+rVV10", "starting_structure": "a guess, made by putting other elements into another crystal's structure, with its cell estimated from like compounds, by learned potentials and a fit to DFT's volumes"}, "ground_state": {"method": "r²SCAN+rVV10", "program": "dft", "energy_above_hull_meV_per_atom": 19, "magnetic_order": "none"}, "notes_on_the_results": {"notes": ["Without the coupling, neither edge is a threefold level that lies clear of the other bands, so no split-off energy is given."]}, "run_times": {"this_property": ["r²SCAN single point, 2 runs (6 atoms): 6 s (60 k-points) and 12 s (288 k-points) on 4 vCPUs (Intel Xeon).", "r²SCAN single point with band energies, 3 runs (6 atoms, 60 k-points): from 8 s (bands at 51 k-points) to 15 s (bands at 116 k-points) on 4 vCPUs (Intel Xeon), summing to 32 s.", "r²SCAN+SOC single point with band energies (6 atoms, 60 k-points, with a search for the band edges over many further k-points): 62 s on 16 vCPUs (Intel Xeon).", "Together these used 20 vCPU-minutes."]}}